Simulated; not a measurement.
{"material": "amorphous SiO₂/largely crystalline HfO₂ with an oxide layer of 75% Pr and 25% P", "family": "dipole layers between amorphous silica and largely crystalline hafnia", "design": {"dopant": "Pr", "codopant": "P", "share": 25}, "added_cations_1e14_per_cm2": {"P": 1.81, "Pr": 5.44}, "method": "Learned potentials made this structure. NEP89 quenched the two films, and PET-MAD relaxed them, and then, with every mass set to 25 u, melted the middle of the stack at 5000 K, held it at 3200 K for 4.5 ps, cooled it to 1400 K in 9 ps and then to 100 K, and relaxed it. r²SCAN in our DFT code at 500 eV (PAW, Γ point, dipole correction) then relaxed it for up to 12 steps, towards 0.12 eV/Å. Atoms tagged 0 stayed where the potentials put them, and those tagged 2 moved as one body. The undoped stacks' and crystalline oxides' values were calculated beforehand in our DFT code, with the same PAW files. A threshold shift is the vacuum step of a blank, which is the same stack with a layer of HfO₂, less this stack's. The learned potential is poor for open 4f shells, so it melted La in place of Pr, and only the DFT relaxation tells the two apart. There Pr is trivalent, with its 4f electrons held in the core, so their levels are left out of the gap. In trials with P alone, no chain of bonds joined the silica to the hafnia in 3 of 16 cells. The shift of such a cell is that of two separate faces with the oxide between them, and not of a bonded gate stack.", "check_against_measurements": "This method missed its check: for six elements, differences between mean shifts were 0.32 V off, where 0.25 was allowed and predicting no change gives 0.44. That supports a large change's direction, and not its size. The other quantities are unchecked. No measured shift was compared for P. No measured shift was compared for Pr.", "limits": "There is no silicon channel, gate metal or fixed charge, and the layer was put at the interface by hand. The potentials have no explicit long-range electrostatics. PET-MAD's energies favour large dipoles more than r²SCAN's do, so it probably exaggerates differences between layers. The slab's free faces can set its gap. The melt's height is fixed by an assumed volume for each oxide, which the added thickness mostly repeats.", "note": "This is one small glass. Its step scatters from glass to glass by 0.6 to 1.2 V, depending on the layer, so only the mean of many is a prediction. A state's shares are as our DFT code divides it among the atoms, and another division would give other shares.", "caution": "Some of these results are doubtful; see the notes after them.", "zero_of_the_shifts": "The blank only adds HfO₂ to HfO₂, which should shift nothing, yet its vacuum step lies 0.26 ± 0.05 V from that of the stack with no layer, for an unknown cause. So the zero of these shifts is unsure by about that much, and those from the blank were mostly more negative than the measured ones.", "threshold_shift_of_all_cells_V": {"mean": -0.484, "standard_error": 0.085, "cells": 127, "mean_from_the_stack_with_no_layer": -0.223}, "r2SCAN": {"vacuum_step_hafnia_less_silica_eV": -1.0, "slab_gap_eV": 4.097, "highest_filled_state_shares": {"O": 0.94, "Si": 0.02, "Hf": 0.04, "Pr": 0.0, "P": 0.0}, "lowest_empty_state_shares": {"O": 0.44, "Si": 0.01, "Hf": 0.14, "Pr": 0.4, "P": 0.01}, "threshold_shift_V": -0.777, "largest_force_left_eV_per_angstrom": 0.106, "dopants": {"P": {"effective_coordination_number": 3.9, "oxygen_bond_angstrom": 1.538, "share_of_its_oxygens_on_Si": 0.12, "share_of_its_oxygens_on_Hf": 0.62}, "Pr": {"effective_coordination_number": 5.74, "oxygen_bond_angstrom": 2.425, "share_of_its_oxygens_on_Si": 0.72, "share_of_its_oxygens_on_Hf": 0.36}}, "Si_O_Si_bridges": 37, "oxygens_on_one_Si": 23, "O_O_bonds": 0}, "structure_from_the_learned_potentials": {"cell_angstrom": [10.5, 10.5, 30.0], "elements": "O O Si O Si Si Si O O O O Si O O O O O O O Si O Si O Si O Si Si O O Si O Si O O O O O Si O O Si O Si Si O O Si O O O O Si Si O O O Si O Si O O O O O O O O Si O Si Si O O O O O Hf O O Hf Hf Hf O O Hf O O O O O Hf O O Hf Hf Hf Hf O O O O O Hf O Hf O O O Hf O O O O O O O Hf Hf Hf Hf Hf O Hf Hf O O O O O O Hf O O Hf O O O Hf O O Hf O O O O Pr O P O O Pr Pr Pr O O O P O O O O Pr Pr O O O", "tags": "1010111001001001011010101001001001000011101110100000010011100111011000101121211111112112222112121211112112212112222211111121211111112111122111111111111111111111111111", "positions_angstrom": [[3.496, 1.476, 10.052], [4.858, 1.587, 7.618], [4.765, 6.592, 9.522], [4.294, 5.002, 6.696], [1.481, 6.214, 13.228], [4.277, 0.929, 11.417], [5.646, 7.81, 18.206], [9.667, 4.363, 6.101], [8.791, 8.791, 8.244], [5.641, 1.704, 11.608], [9.619, 6.216, 7.764], [8.195, 3.984, 6.722], [3.813, 5.495, 10.193], [8.882, 0.385, 5.149], [7.023, 5.058, 6.365], [2.807, 5.342, 13.065], [2.601, 3.229, 5.885], [4.916, 7.817, 13.291], [8.622, 2.644, 10.6], [2.325, 1.642, 5.986], [0.498, 5.607, 14.328], [7.65, 1.052, 5.995], [3.642, 7.305, 15.859], [9.894, 7.629, 8.5], [4.884, 0.893, 14.412], [5.708, 5.776, 6.953], [1.197, 8.036, 6.225], [8.949, 6.662, 12.577], [0.794, 8.129, 7.822], [0.125, 5.529, 6.67], [5.405, 7.56, 10.649], [8.999, 10.402, 8.25], [2.305, 1.253, 7.589], [7.42, 9.003, 14.978], [0.942, 1.291, 5.243], [7.701, 0.554, 7.547], [5.988, 5.991, 8.541], [3.509, 1.893, 8.495], [8.854, 0.821, 12.434], [6.727, 9.325, 12.117], [8.954, 0.89, 16.642], [0.524, 9.231, 5.372], [5.324, 8.586, 11.908], [8.102, 8.296, 16.394], [0.746, 5.924, 11.718], [8.339, 3.732, 8.318], [1.265, 8.756, 14.868], [3.242, 3.494, 8.505], [4.696, 9.592, 7.061], [5.389, 7.23, 6.292], [7.774, 2.646, 5.942], [4.857, 0.524, 6.36], [4.173, 8.086, 6.969], [8.777, 5.201, 10.498], [3.883, 7.493, 8.463], [3.593, 0.827, 5.377], [9.21, 3.861, 9.679], [0.146, 9.805, 14.338], [9.715, 6.291, 11.194], [1.544, 5.079, 7.33], [6.196, 0.616, 5.462], [0.305, 3.874, 9.583], [3.214, 1.549, 12.619], [9.955, 7.495, 10.13], [0.556, 6.672, 5.604], [9.354, 0.308, 9.792], [7.211, 4.417, 14.97], [10.387, 0.167, 5.729], [2.803, 8.039, 6.108], [2.924, 4.26, 7.1], [9.536, 1.369, 11.026], [10.269, 0.291, 7.34], [4.93, 2.647, 18.852], [8.588, 1.117, 22.021], [6.139, 4.522, 23.027], [5.047, 2.759, 21.642], [1.864, 6.268, 24.004], [5.09, 6.256, 21.528], [0.444, 4.706, 20.629], [10.215, 6.271, 17.001], [8.976, 5.241, 14.198], [1.461, 2.84, 20.35], [8.927, 7.098, 15.494], [10.065, 2.59, 19.723], [9.55, 1.019, 23.781], [4.531, 6.607, 18.364], [1.27, 0.962, 20.814], [6.138, 1.021, 23.034], [8.336, 2.769, 24.128], [3.194, 8.02, 23.965], [7.027, 6.274, 22.409], [9.646, 4.504, 15.977], [8.988, 7.646, 17.855], [1.865, 9.765, 24.007], [4.114, 8.01, 22.114], [7.028, 2.77, 22.409], [8.671, 1.099, 19.945], [8.334, 6.264, 24.124], [8.072, 6.216, 20.55], [6.611, 7.964, 19.422], [1.639, 7.81, 13.571], [2.558, 9.605, 22.092], [9.551, 4.52, 23.769], [4.011, 0.879, 17.367], [7.954, 3.725, 16.854], [3.19, 1.018, 23.955], [0.113, 2.762, 23.065], [0.239, 7.72, 20.382], [7.028, 9.772, 22.412], [8.486, 4.403, 22.139], [2.618, 6.272, 22.12], [8.333, 9.766, 24.134], [0.112, 6.267, 23.068], [0.112, 9.765, 23.077], [6.137, 8.021, 23.036], [0.825, 4.515, 24.841], [4.136, 4.516, 22.117], [4.175, 0.986, 22.128], [8.591, 8.22, 19.927], [8.954, 4.392, 20.148], [4.513, 4.581, 18.277], [2.4, 2.176, 18.535], [9.55, 8.02, 23.777], [1.668, 6.286, 20.265], [3.192, 4.521, 23.953], [3.128, 4.556, 20.048], [7.48, 10.009, 20.422], [5.051, 9.734, 21.691], [9.082, 4.91, 18.21], [9.163, 3.548, 13.236], [2.804, 7.853, 17.583], [7.548, 2.864, 20.377], [0.824, 1.02, 24.851], [2.021, 0.667, 16.834], [2.856, 7.99, 20.013], [4.581, 8.952, 17.744], [3.726, 4.464, 16.576], [1.864, 2.767, 24.002], [0.823, 8.014, 24.849], [8.499, 8.186, 22.032], [1.334, 9.563, 20.257], [6.419, 4.52, 17.698], [0.091, 1.142, 16.56], [2.598, 2.863, 22.099], [0.977, 7.839, 16.203], [5.063, 9.145, 15.251], [8.391, 1.727, 15.345], [3.81, 1.92, 14.059], [1.846, 9.706, 18.198], [4.248, 9.823, 11.536], [8.658, 8.995, 13.104], [2.24, 4.057, 10.825], [4.526, 5.519, 14.719], [3.839, 0.725, 19.987], [4.548, 3.239, 13.912], [0.509, 1.78, 11.547], [3.893, 1.567, 18.735], [2.482, 9.724, 15.478], [1.474, 6.292, 18.182], [8.286, 1.799, 17.849], [9.873, 9.975, 19.64], [7.043, 2.334, 13.263], [0.138, 1.834, 13.879], [8.586, 9.852, 16.907], [6.588, 7.694, 16.84], [2.568, 1.92, 14.987]]}, "structure_after_r2SCAN": {"cell_angstrom": [10.5, 10.5, 30.0], "elements": "O O Si O Si Si Si O O O O Si O O O O O O O Si O Si O Si O Si Si O O Si O Si O O O O O Si O O Si O Si Si O O Si O O O O Si Si O O O Si O Si O O O O O O O O Si O Si Si O O O O O Hf O O Hf Hf Hf O O Hf O O O O O Hf O O Hf Hf Hf Hf O O O O O Hf O Hf O O O Hf O O O O O O O Hf Hf Hf Hf Hf O Hf Hf O O O O O O Hf O O Hf O O O Hf O O Hf O O O O Pr O P O O Pr Pr Pr O O O P O O O O Pr Pr O O O", "tags": "1010111001001001011010101001001001000011101110100000010011100111011000101121211111112112222112121211112112212112222211111121211111112111122111111111111111111111111111", "positions_angstrom": [[3.456, 1.448, 10.029], [4.858, 1.587, 7.618], [4.753, 6.575, 9.516], [4.294, 5.002, 6.696], [1.448, 6.224, 13.224], [4.283, 0.915, 11.364], [5.62, 7.829, 18.055], [9.667, 4.363, 6.101], [8.791, 8.791, 8.244], [5.655, 1.68, 11.485], [9.619, 6.216, 7.764], [8.195, 3.984, 6.722], [3.812, 5.476, 10.186], [8.882, 0.385, 5.149], [7.023, 5.058, 6.365], [2.726, 5.274, 13.075], [2.601, 3.229, 5.885], [4.968, 7.817, 13.251], [8.631, 2.64, 10.577], [2.325, 1.642, 5.986], [0.432, 5.783, 14.387], [7.65, 1.052, 5.995], [3.63, 7.344, 15.706], [9.894, 7.629, 8.5], [4.875, 0.916, 14.312], [5.708, 5.776, 6.953], [1.197, 8.036, 6.225], [8.908, 6.723, 12.493], [0.794, 8.129, 7.822], [0.125, 5.529, 6.67], [5.397, 7.555, 10.624], [8.999, 10.402, 8.25], [2.305, 1.253, 7.589], [7.379, 9.118, 14.893], [0.942, 1.291, 5.243], [7.701, 0.554, 7.547], [5.988, 5.991, 8.541], [3.509, 1.893, 8.495], [8.888, 0.815, 12.372], [6.728, 9.365, 12.002], [8.936, 0.908, 16.444], [0.524, 9.231, 5.372], [5.336, 8.6, 11.862], [8.074, 8.338, 16.259], [0.697, 5.852, 11.74], [8.339, 3.732, 8.318], [1.291, 8.812, 14.696], [3.242, 3.494, 8.505], [4.696, 9.592, 7.061], [5.389, 7.23, 6.292], [7.774, 2.646, 5.942], [4.857, 0.524, 6.36], [4.173, 8.086, 6.969], [8.771, 5.212, 10.46], [3.883, 7.493, 8.463], [3.593, 0.827, 5.377], [9.215, 3.865, 9.665], [0.161, 9.837, 14.151], [9.71, 6.295, 11.155], [1.544, 5.079, 7.33], [6.196, 0.616, 5.462], [0.305, 3.891, 9.543], [3.233, 1.611, 12.525], [10.009, 7.496, 10.117], [0.556, 6.672, 5.604], [9.391, 0.31, 9.771], [7.139, 4.442, 14.723], [10.387, 0.167, 5.729], [2.803, 8.039, 6.108], [2.924, 4.26, 7.1], [9.577, 1.38, 10.984], [10.269, 0.291, 7.34], [4.99, 2.685, 18.557], [8.596, 1.188, 21.778], [6.142, 4.587, 22.783], [5.059, 2.826, 21.39], [1.868, 6.334, 23.76], [5.094, 6.316, 21.287], [0.45, 4.754, 20.448], [10.235, 6.293, 16.708], [8.904, 5.243, 14.039], [1.488, 2.903, 20.108], [8.85, 7.157, 15.305], [10.09, 2.641, 19.482], [9.553, 1.085, 23.538], [4.499, 6.637, 18.207], [1.321, 1.029, 20.564], [6.141, 1.087, 22.791], [8.339, 2.835, 23.885], [3.197, 8.085, 23.722], [7.03, 6.339, 22.165], [9.56, 4.48, 15.788], [8.994, 7.658, 17.653], [1.868, 9.831, 23.764], [4.12, 8.074, 21.872], [7.031, 2.836, 22.166], [8.673, 1.164, 19.705], [8.337, 6.329, 23.88], [8.105, 6.276, 20.337], [6.597, 8.002, 19.262], [1.683, 7.833, 13.426], [2.569, 9.675, 21.859], [9.554, 4.585, 23.525], [4.041, 0.888, 17.132], [7.877, 3.799, 16.716], [3.193, 1.083, 23.711], [0.116, 2.827, 22.822], [0.231, 7.774, 20.185], [7.031, 9.837, 22.168], [8.476, 4.465, 21.908], [2.629, 6.325, 21.888], [8.336, 9.831, 23.891], [0.115, 6.332, 22.824], [0.115, 9.831, 22.833], [6.14, 8.087, 22.792], [0.828, 4.58, 24.598], [4.141, 4.579, 21.886], [4.181, 1.053, 21.891], [8.596, 8.283, 19.69], [8.983, 4.448, 19.932], [4.441, 4.622, 18.065], [2.455, 2.233, 18.289], [9.553, 8.085, 23.534], [1.636, 6.35, 20.06], [3.195, 4.587, 23.71], [3.115, 4.586, 19.824], [7.478, 10.09, 20.176], [5.056, 9.798, 21.461], [9.018, 4.965, 17.996], [9.212, 3.586, 13.096], [2.774, 7.888, 17.404], [7.561, 2.936, 20.131], [0.827, 1.085, 24.607], [2.018, 0.727, 16.664], [2.84, 8.038, 19.804], [4.558, 8.98, 17.601], [3.628, 4.525, 16.391], [1.866, 2.832, 23.758], [0.826, 8.079, 24.605], [8.496, 8.256, 21.795], [1.334, 9.625, 20.042], [6.334, 4.669, 17.424], [0.075, 1.179, 16.371], [2.609, 2.921, 21.867], [0.955, 7.932, 16.037], [5.04, 9.204, 15.186], [8.397, 1.627, 15.08], [3.83, 1.97, 13.958], [1.838, 9.762, 18.003], [4.22, 9.813, 11.527], [8.634, 9.005, 13.06], [2.205, 4.022, 10.828], [4.568, 5.561, 14.571], [3.887, 0.793, 19.746], [4.601, 3.269, 13.819], [0.553, 1.811, 11.482], [3.949, 1.609, 18.481], [2.494, 9.783, 15.303], [1.432, 6.327, 17.98], [8.257, 1.869, 17.608], [9.886, 10.042, 19.447], [7.075, 2.34, 13.126], [0.123, 1.816, 13.806], [8.58, 9.888, 16.814], [6.554, 7.727, 16.686], [2.558, 1.986, 14.85]]}, "notes_on_the_results": {"known_limit": "Where our DFT code holds a lanthanide's 4f shell in the core, it uses pslibrary's PAW files with an added f projector. That projector was set by agreement with VASP, so a repeat in VASP isn't wholly independent. "}, "run_times": ["melt and quench of 2 cells with the learned potential PET-MAD, 64 runs (166 atoms): 2,110 to 5,185 s each on 4 vCPUs (AMD EPYC, Intel Xeon).", "r²SCAN relaxation in our DFT code, 127 runs (166 atoms): 153 to 1,042 s each on 16 vCPUs (AMD EPYC, Intel Xeon).", "HSE06 single point in our DFT code, 4 runs (166 atoms): 473 to 722 s each on 16 vCPUs (AMD EPYC)."]}